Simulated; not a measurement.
{"formula": "Rb2CuHgBr6", "space_group": "P2_1/c", "property": "relaxed structure and formation energy", "method": {"name": "r²SCAN+U+rVV10 (U = 3 eV on Cu)", "program": "dft", "known_error": "On oxides, oxysalts and halides of mono- and divalent Cu in our tests, each left out of the fit of its elements' energies, it missed measured formation enthalpies by 0.02 eV per atom on average. Its competing phases and elements may have used any of our builds. Put on one zero, their energies agreed within 0.13 meV per atom in nine of ten, but about one magnetic run in fifty ended in another state."}, "notes": ["The values with spin–orbit coupling rest on a further run, with no atom moved and the spins started along c. All the others leave it out.", "The hull is built from a list of measured and predicted phases of these elements, in the same method. Most of those were relaxed by a learned potential and then loosely by DFT, which in a few left the potential's cell as it was.", "The energies of the metals with a U, and of O₂, F₂ and Cl₂, each have a shift that is fitted to measured formation enthalpies.", "A label such as Br1 counts that element's sites, in the structure's order.", "The formation energy is relative to bcc Rb, Cu's fitted energy, solid Hg and solid Br₂.", "Our list of phases has no other structure of this formula, so none was compared.", "Its gap is called direct or indirect in the zone of the magnetic cell, which is twice as large as the crystal's primitive cell and folds its bands.", "In our tests on five chlorides and bromides, the gap in r²SCAN with a U was up to 1.5 eV too narrow.", "r²SCAN+U+rVV10 can choose the wrong magnetic order, or give one to a crystal that really has none."], "caution": "Some of these results are doubtful; see the notes after them.", "structure": {"cell": {"a": 7.95, "b": 7.326, "c": 13.062, "beta": 124.39}, "sites": [["Rb", "4e", 0.2386, -0.0219, 0.7474], ["Cu", "2a", 0, 0, 0], ["Hg", "2d", 0.5, 0, 0.5], ["Br", "4e", 0.1695, 0.5012, 0.7244], ["Br", "4e", 0.2086, 0.2403, 0.5192], ["Br", "4e", 0.3366, 0.7309, 0.5297]], "relaxed_in": "r²SCAN+U+rVV10 (U = 3 eV on Cu)", "before_relaxation": {"source": "a calculated one from the Alexandria database", "space_group": "P2_1/c", "cell": {"a": 8.706, "b": 7.302, "c": 13.367, "beta": 122.99}, "sites": [["Rb", "4e", 0.2032, 0.001, 0.743], ["Cu", "2a", 0, 0, 0], ["Hg", "2d", 0.5, 0, 0.5], ["Br", "4e", 0.1673, 0.5023, 0.7191], ["Br", "4e", 0.1799, 0.236, 0.5069], ["Br", "4e", 0.3647, 0.7229, 0.5333]]}}, "values": {"formation_energy_eV_per_atom": -1.105, "energy_above_hull_meV_per_atom": 11, "band_gap_eV": 0.84, "gap_is_direct": false, "least_direct_gap_eV": 0.89, "density_g_per_cm3": 4.84, "volume_Å3_per_atom": 31.39, "magnetic_order": "antiferromagnetic", "kind_of_order_is_decided_in_this_method": true, "net_moment_μB_per_formula_unit": 0.0, "formation_energy_with_spin_orbit_eV_per_atom": -1.102, "band_gap_with_spin_orbit_eV": 0.81, "dimensions_of_bonding": 3, "is_polar": false, "nearest_neighbours_Å": {"Cu–Br": 2.44, "Hg–Br": 2.51, "Rb–Br": 3.44}, "neighbours": {"Rb": "10 Br at 3.44 to 4.23 Å [2 more Br at 4.46 to 4.51 Å]", "Cu": "6 Br (4 at 2.44 and 2 at 3.00 Å) [CuBr₆ octahedron, uneven bonds, angles 86 to 94°]", "Hg": "6 Br (2 at 2.51 and 4 at 3.03 Å, the nearest two 180° apart)", "Br1": "1 Cu at 2.44 Å, 1 Hg at 3.03 Å (Cu–Br–Hg 161°) and 3 Rb (1 at 3.47, 1 at 3.52 and 1 at 3.86 Å)", "Br2": "1 Cu at 2.44 Å, 1 Hg at 3.03 Å (Cu–Br–Hg 162°) and 4 Rb at 3.44 to 4.23 Å", "Br3": "1 Hg at 2.51 Å, 1 Cu at 3.00 Å (Hg–Br–Cu 158°) and 3 Rb (1 at 3.49, 1 at 3.65 and 1 at 3.80 Å)"}, "lowest_mixture_of_other_formulas": [{"formula": "RbHgBr3", "space_group": "Pnma", "share_of_atoms": 0.5, "formation_energy_eV_per_atom": -1.157, "structure_is_by_analogy": true}, {"formula": "RbCuBr3", "space_group": "C222_1", "share_of_atoms": 0.5, "formation_energy_eV_per_atom": -1.076, "structure_is_by_analogy": true}], "energy_above_that_mixture_meV_per_atom": 11}, "notes_on_the_results": {"notes": ["DFT reaches this structure both by itself and after a learned potential has taken the relaxation's first steps. No distortion of lower symmetry was looked for, except any that an order of spins or orbitals brings, so the crystal may be unstable against one.", "Through its 6 Br, Cu shares corners with 6 Hg. Through its 6 Br, Hg shares corners with 6 Cu. That count leaves out Rb.", "Occupations of the d shells' natural orbitals, out of 1 for each spin, with U = 3 eV on Cu: Cu, majority 1.00 × 3, 0.99 × 2 and minority 1.00 × 3, 0.99, 0.60.", "The electrons with a U may settle in several states, and this is the lowest that a search found in this cell."]}, "run_times": {"relaxation_and_ground_state": ["The learned potential PET-MAD, first guess at the structure, which DFT may not use (20 atoms): 11 s on 4 vCPUs (Intel Xeon).", "r²SCAN+U+rVV10 single point, 25 runs: from 8 s (20 atoms, 36 k-points, light settings) to 44 s (20 atoms, 75 k-points, spin-polarised) on 16 vCPUs, summing to 9.4 min.", "r²SCAN+U+rVV10 search for the lowest filling of the orbitals, 3 runs (spin-polarised, light settings): from 62 s (20 atoms, 4 k-points) to 95 s (40 atoms, 2 k-points) on 4 vCPUs (Intel Xeon), summing to 3.9 min.", "r²SCAN+U+rVV10 relaxation, 3 runs (20 atoms, spin-polarised): from 10 s (18 k-points, 2 steps) to 50 s (36 k-points, 6 steps) on 16 vCPUs, summing to 81 s.", "r²SCAN+U+rVV10 single point with band energies, 3 runs (40 atoms, spin-polarised): from 37 s (12 k-points, bands at 16 k-points) to 2.1 min (32 k-points, bands at 43 k-points) on 16 vCPUs, summing to 3.8 min.", "r²SCAN+U+rVV10+SOC single point with band energies (40 atoms, 12 k-points, bands at 16 k-points): 3.0 min on 16 vCPUs (Intel Xeon).", "Together these used 4.9 vCPU-hours."]}}